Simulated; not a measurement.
{"molecule": "LaHCl2", "what": "How dichlorohydridolanthanum ionises, takes up an electron and breaks into ions, in the gas", "formula": "HCl2La", "about": "Each species is calculated as one molecule in vacuum, in its lowest form found. Molecules are chosen to fill series, and some have never been made.", "series": ["The ions of MHCl2, in the gas", "The ions of LaCl2X, in the gas", "The ions of LaHX2, in the gas", "The ions of LaH₃₋ₙClₙ, in the gas", "Ions by the loss of H from MHCl2, in the gas", "Ions by the loss of X from LaCl2X, in the gas", "Ions by the loss of H from LaHX2, in the gas", "Ions by the loss of Cl from MHCl2, in the gas", "Ions by the loss of Cl from LaCl2X, in the gas", "Ions by the loss of X from LaHX2, in the gas"], "method": {"program": "PySCF 2.15.1, with density fitting. Our own code converges most of its orbitals, by direct minimisation, moves the atoms, and does some of its sums in a faster order.", "structures": "Relaxed in ωB97X-D3(BJ) and def2-TZVP (def2-SVP on C and H past 12 atoms), with core potentials beyond Kr, and with diffuse s and p functions for an anion. Differences of its forces gave the harmonic vibrations. Hirshfeld's charges and spins rest on spherical, spin-restricted Hartree–Fock atoms in their ground configurations, with fractional fillings.", "search": "A neutral's shapes, conformers and spins were searched with the learned potential OrbMol-v2, and then with DFT. Each ion was relaxed in its likely spins, first in def2-SVP, from the neutral's structure, from forms that the potential proposed and, with up to 8 atoms, from stretched and bent ones. It's the lowest form that any start reached, even if its bonds changed. Other isomers weren't searched for, and may lie lower.", "energies": "Differences of single points on those structures, with all electrons and scalar relativity (X2C), in x2c-TZVPPall with diffuse s, p and d functions (on H, x2c-TZVPall with a diffuse s). Each electronic state is the lowest found in ωB97X-D3(BJ), and the other methods start from it. Open shells are unrestricted, and so is a singlet where that was found to lower it. The main method is ωB97M-V, whose VV10 term is added after convergence, and B2GP-PLYP is a double hybrid. Each species has the spin that is lowest in ωB97M-V, unless all three other functionals put another lower. PBE0, and r²SCAN more so, tend to spread a hole or an extra electron too widely, which makes such ions too stable. An anion counts only if it holds its electron, in ωB97M-V and at its own structure, since the energy of one that doesn't depends on the basis.", "CCSD(T)": "On BHandHLYP's determinant of the same state, in x2c-QZVPPall with diffuse s to f functions (on H, x2c-TZVPPall with diffuse s and p). The empty orbitals are cut to the natural ones with fillings over about 10⁻⁴, and MP2 adds the rest. The valence is correlated, with the outer core of groups 1 to 12 and the filled d shell of groups 13 and 14. It isn't extrapolated to a complete basis.", "shared_terms": "Every method's value includes the same spin–orbit shift, from two-component X2C with Boettger's screening, in a split-valence basis, with 30% exact and 70% non-collinear Slater exchange, whose spin part is scaled where a transition metal's spin would otherwise change. In tests that scaling itself lowered a state by up to 0.14 eV (2% of an ionisation energy), and which states had it isn't recorded. The shift can also miss much of a degenerate level's lowering, which matters most in small radicals of heavy metals. Adiabatic values and thresholds are for 0 K, with the same unscaled zero-point energies. Vertical ones have none. An affinity is positive where the anion lies below the neutral.", "neutrals_whose_search_was_refined_in_PBE0-D3(BJ)_in_dft": ["LaHCl2", "LaCl2"]}, "checks_against_measurements": ["On 24 measured vertical ionisation energies of transition metals' compounds (d⁰ and d¹⁰ halides and oxides, metallocenes and two carbonyls), ωB97M-V is off by a mean of 0.22 eV (2.3%), which passes the limit of 5% that was set beforehand, as do its trends. It had no case like this one, so this counts as unchecked.", "On 23 measured adiabatic ionisation energies of transition metals' compounds (small oxides, carbonyls, Cp compounds and three monofluorides), ωB97M-V is off by a mean of 0.22 eV (2.9%), which passes the limit of 5% that was set beforehand, as do its trends. It had no case like this one, so this counts as unchecked.", "On 36 measured adiabatic electron affinities of transition metals' compounds (mostly oxides and carbonyls, with only two halides), ωB97M-V is off by a mean of 0.20 eV (9.8%), which passes the limit of 12% that was set beforehand, as do its trends. It had no case like this one, so this counts as unchecked.", "On 14 measured vertical detachment energies (two thirds of them of metal halides' closed-shell anions), ωB97M-V is off by a mean of 0.13 eV (2.7%), but that is too few to judge. It gave no value for 1 more. Its mean signed error is -2.0%, and its largest is 0.22 eV. Its differences between related molecules are 17% off, and 5 of the 5 that are clearly not zero have the right sign. The other methods' mean errors are PBE0-D3(BJ) 11.1% on 14, r²SCAN-D4 15.0% on 14, B2GP-PLYP-D3(BJ) 5.4% on 14, CCSD(T) 1.2% on 14.", "On 16 measured thresholds of dissociative ionisation (of halomethanes, three hydrides and three carbonyls), ωB97M-V is off by a mean of 0.25 eV (2.1%), which passes the limit of 3% that was set beforehand, as do its trends. It had no case like this one, so this counts as unchecked.", "Vertical affinities and the other thresholds have no check of their own."], "check_of_the_search": "120 of these molecules, of up to 25 atoms, were drawn at random and calculated again from other starts, with twice the search. Of 63 main-group ones, 59 kept their ionisation energies and adiabatic affinity within 0.05 eV (about 0.5% of an ionisation energy), and in 1 a value changed by over 0.2 eV or only one search found the ion. Of 57 with a transition metal, 54 kept their ionisation energies and adiabatic affinity within 0.05 eV (about 0.5% of an ionisation energy), and in none a value changed by over 0.2 eV or only one search found the ion.", "check_in_a_second_code": "Psi4 1.11 repeated ωB97M-V's single points for 56 small molecules drawn at random, from its own first guess and with no search for the electronic state. Of 99 adiabatic ionisation energies and affinities, 88 agree within 0.02 eV (about 0.2% of an ionisation energy, or 1% of an affinity), and 9 differ by over 0.1 eV. In 8 of those Psi4's total energies are the higher, as they would be if it stopped in a higher state. The median difference is 0.3 meV. ", "doubts": ["Some of these results are doubtful; see the notes after them."], "ionisation": {"vertical_ionisation_energy": {"eV": {"ωB97M-V": 9.61, "PBE0-D3(BJ)": 9.34, "r²SCAN-D4": 9.17, "B2GP-PLYP-D3(BJ)": 9.38, "CCSD(T)": 9.48}, "agreement": "They agree on its sign, and span 0.44 eV (5% of ωB97M-V's).", "of_which_eV": {"spin–orbit": 0.0}}, "adiabatic_ionisation_energy": {"eV": {"ωB97M-V": 8.8, "PBE0-D3(BJ)": 8.59, "r²SCAN-D4": 8.59, "B2GP-PLYP-D3(BJ)": 8.56, "CCSD(T)": 8.74}, "agreement": "They agree on its sign, and span 0.24 eV (3% of ωB97M-V's).", "of_which_eV": {"zero-point": -0.07, "spin–orbit": 0.0}}, "the_ion's_relaxation_from_the_neutral's_structure_in_ωB97M-V_eV": -0.74, "the_orbital_that_is_emptied_in_ωB97M-V": {"percent_on": {"H 1s": 64, "La 5d": 16, "La 6s": 8, "Cl 3p": 6, "beyond the free atoms' filled and partly filled shells": 4}, "rms_radius_Å": 1.5, "without_that_electron_it_is_a": "doublet"}}, "attachment": {"vertical_electron_affinity": {"eV": {"ωB97M-V": 1.06, "PBE0-D3(BJ)": 1.21, "r²SCAN-D4": 1.23, "B2GP-PLYP-D3(BJ)": 1.17, "CCSD(T)": 1.2}, "agreement": "They agree on its sign, and span 0.17 eV (16% of ωB97M-V's).", "of_which_eV": {"spin–orbit": 0.0}}, "adiabatic_electron_affinity": {"eV": {"ωB97M-V": 1.15, "PBE0-D3(BJ)": 1.26, "r²SCAN-D4": 1.29, "B2GP-PLYP-D3(BJ)": 1.25, "CCSD(T)": 1.29}, "agreement": "They agree on its sign, and span 0.14 eV (12% of ωB97M-V's).", "of_which_eV": {"zero-point": 0.02, "spin–orbit": -0.01}}, "anion's_vertical_detachment_energy": {"eV": {"ωB97M-V": 1.26, "PBE0-D3(BJ)": 1.4, "r²SCAN-D4": 1.41, "B2GP-PLYP-D3(BJ)": 1.36, "CCSD(T)": 1.39}, "agreement": "They agree on its sign, and span 0.15 eV (12% of ωB97M-V's).", "of_which_eV": {"spin–orbit": 0.0}}, "the_ion's_relaxation_from_the_neutral's_structure_in_ωB97M-V_eV": -0.08, "the_extra_electron's_orbital_in_the_relaxed_anion_in_ωB97M-V": {"percent_on": {"La 5d": 44, "La 6s": 39, "beyond the free atoms' filled and partly filled shells": 16}, "rms_radius_Å": 2.4, "without_that_electron_it_is_a": "singlet"}}, "breaking": {"a_threshold_is": "The least energy that an electron has to bring, for two parts at rest in their lowest forms. An ion can appear later than that, since no barrier or rate of breaking is calculated, and attachment happens only at the molecule's resonances, which aren't calculated either. A negative threshold means that the step gives out energy. To break a bond into neutrals or an ion pair, an electron usually has to excite the molecule first, which can take several eV more than the energy given. Only the breaks that are listed were calculated, and another, such as one within a ligand or the loss of H2 or HX, may need less.", "breaks": [{"parts": [{"species": "LaCl2", "name": "lanthanum dichloride", "spins": {"LaCl2": "doublet", "LaCl2⁺": "singlet", "LaCl2⁻": "singlet"}, "in_ωB97M-V_eV": {"adiabatic ionisation energy": 5.86, "adiabatic electron affinity": 1.28}}, {"species": "H", "name": "hydrogen atom", "spins": {"H": "doublet", "H⁺": "singlet", "H⁻": "singlet"}, "in_ωB97M-V_eV": {"adiabatic ionisation energy": 13.45, "adiabatic electron affinity": 0.76}}], "thresholds": [{"bond dissociation energy at 0 K": "LaHCl2 → LaCl2 + H", "eV": {"ωB97M-V": 3.0, "PBE0-D3(BJ)": 2.77, "r²SCAN-D4": 2.79, "B2GP-PLYP-D3(BJ)": 2.73, "CCSD(T)": 2.9}, "agreement": "They agree on its sign, and span 0.27 eV (9% of ωB97M-V's).", "of_which_eV": {"zero-point": -0.12, "spin–orbit": -0.01}}, {"dissociative ionisation": "e⁻ + LaHCl2 → LaCl2⁺ + H + 2 e⁻", "eV": {"ωB97M-V": 8.86, "PBE0-D3(BJ)": 8.71, "r²SCAN-D4": 8.73, "B2GP-PLYP-D3(BJ)": 8.68, "CCSD(T)": 8.84}, "agreement": "They agree on its sign, and span 0.18 eV (2% of ωB97M-V's).", "of_which_eV": {"zero-point": -0.11, "spin–orbit": -0.01}, "dissociation_energy_of_LaHCl2⁺_into_these_in_ωB97M-V_eV": 0.05}, {"dissociative ionisation": "e⁻ + LaHCl2 → LaCl2 + H⁺ + 2 e⁻", "eV": {"ωB97M-V": 16.45, "PBE0-D3(BJ)": 16.41, "r²SCAN-D4": 16.4, "B2GP-PLYP-D3(BJ)": 16.3, "CCSD(T)": 16.5}, "agreement": "They agree on its sign, and span 0.20 eV (1% of ωB97M-V's).", "of_which_eV": {"zero-point": -0.12, "spin–orbit": -0.01}, "dissociation_energy_of_LaHCl2⁺_into_these_in_ωB97M-V_eV": 7.65}, {"dissociative attachment": "e⁻ + LaHCl2 → LaCl2⁻ + H", "eV": {"ωB97M-V": 1.72, "PBE0-D3(BJ)": 1.65, "r²SCAN-D4": 1.6, "B2GP-PLYP-D3(BJ)": 1.46, "CCSD(T)": 1.45}, "agreement": "They agree on its sign, and span 0.27 eV (16% of ωB97M-V's).", "of_which_eV": {"zero-point": -0.13, "spin–orbit": -0.02}, "dissociation_energy_of_LaHCl2⁻_into_these_in_ωB97M-V_eV": 2.87}, {"dissociative attachment": "e⁻ + LaHCl2 → LaCl2 + H⁻", "eV": {"ωB97M-V": 2.24, "PBE0-D3(BJ)": 2.19, "r²SCAN-D4": 2.12, "B2GP-PLYP-D3(BJ)": 2.22, "CCSD(T)": 2.18}, "agreement": "They agree on its sign, and span 0.12 eV (5% of ωB97M-V's).", "of_which_eV": {"zero-point": -0.12, "spin–orbit": -0.01}, "dissociation_energy_of_LaHCl2⁻_into_these_in_ωB97M-V_eV": 3.39}, {"ion pair": "e⁻ + LaHCl2 → LaCl2⁺ + H⁻ + e⁻", "eV": {"ωB97M-V": 8.09, "PBE0-D3(BJ)": 8.13, "r²SCAN-D4": 8.05, "B2GP-PLYP-D3(BJ)": 8.18, "CCSD(T)": 8.12}, "agreement": "They agree on its sign, and span 0.13 eV (2% of ωB97M-V's).", "of_which_eV": {"zero-point": -0.11, "spin–orbit": -0.01}}]}, {"parts": [{"species": "LaHCl", "name": "chlorohydridolanthanum", "spins": {"LaHCl": "doublet", "LaHCl⁺": "singlet", "LaHCl⁻": "singlet"}, "in_ωB97M-V_eV": {"adiabatic ionisation energy": 5.71, "adiabatic electron affinity": 1.03}}, {"species": "Cl", "name": "chlorine atom", "spins": {"Cl": "doublet", "Cl⁺": "triplet", "Cl⁻": "singlet"}, "in_ωB97M-V_eV": {"adiabatic ionisation energy": 12.99, "adiabatic electron affinity": 3.59}}], "thresholds": [{"bond dissociation energy at 0 K": "LaHCl2 → LaHCl + Cl", "eV": {"ωB97M-V": 5.41, "PBE0-D3(BJ)": 5.25, "r²SCAN-D4": 5.28, "B2GP-PLYP-D3(BJ)": 5.29, "CCSD(T)": 5.29}, "agreement": "They agree on its sign, and span 0.16 eV (3% of ωB97M-V's).", "of_which_eV": {"zero-point": -0.04, "spin–orbit": -0.04}}, {"dissociative ionisation": "e⁻ + LaHCl2 → LaHCl⁺ + Cl + 2 e⁻", "eV": {"ωB97M-V": 11.12, "PBE0-D3(BJ)": 11.06, "r²SCAN-D4": 11.1, "B2GP-PLYP-D3(BJ)": 11.09, "CCSD(T)": 11.06}, "agreement": "They agree on its sign, and span 0.06 eV (1% of ωB97M-V's).", "of_which_eV": {"zero-point": -0.02, "spin–orbit": -0.04}, "dissociation_energy_of_LaHCl2⁺_into_these_in_ωB97M-V_eV": 2.32}, {"dissociative ionisation": "e⁻ + LaHCl2 → LaHCl + Cl⁺ + 2 e⁻", "eV": {"ωB97M-V": 18.4, "PBE0-D3(BJ)": 18.22, "r²SCAN-D4": 18.31, "B2GP-PLYP-D3(BJ)": 18.17, "CCSD(T)": 18.2}, "agreement": "They agree on its sign, and span 0.23 eV (1% of ωB97M-V's).", "of_which_eV": {"zero-point": -0.04, "spin–orbit": -0.01}, "dissociation_energy_of_LaHCl2⁺_into_these_in_ωB97M-V_eV": 9.6}, {"dissociative attachment": "e⁻ + LaHCl2 → LaHCl⁻ + Cl", "eV": {"ωB97M-V": 4.38, "PBE0-D3(BJ)": 4.33, "r²SCAN-D4": 4.27, "B2GP-PLYP-D3(BJ)": 4.27, "CCSD(T)": 4.11}, "agreement": "They agree on its sign, and span 0.27 eV (6% of ωB97M-V's).", "of_which_eV": {"zero-point": -0.06, "spin–orbit": -0.06}, "dissociation_energy_of_LaHCl2⁻_into_these_in_ωB97M-V_eV": 5.53}, {"dissociative attachment": "e⁻ + LaHCl2 → LaHCl + Cl⁻", "eV": {"ωB97M-V": 1.83, "PBE0-D3(BJ)": 1.73, "r²SCAN-D4": 1.71, "B2GP-PLYP-D3(BJ)": 1.78, "CCSD(T)": 1.77}, "agreement": "They agree on its sign, and span 0.12 eV (7% of ωB97M-V's).", "of_which_eV": {"zero-point": -0.04, "spin–orbit": 0.0}, "dissociation_energy_of_LaHCl2⁻_into_these_in_ωB97M-V_eV": 2.98}, {"ion pair": "e⁻ + LaHCl2 → LaHCl⁺ + Cl⁻ + e⁻", "eV": {"ωB97M-V": 7.54, "PBE0-D3(BJ)": 7.54, "r²SCAN-D4": 7.53, "B2GP-PLYP-D3(BJ)": 7.58, "CCSD(T)": 7.54}, "agreement": "They agree on its sign, and span 0.05 eV (1% of ωB97M-V's).", "of_which_eV": {"zero-point": -0.02, "spin–orbit": 0.0}}]}], "notes": ["In ωB97M-V the lowest dissociative ionisation here is e⁻ + LaHCl2 → LaCl2⁺ + H + 2 e⁻, at 8.86 eV. It's the lowest in the other methods too.", "In ωB97M-V the lowest dissociative attachment here is e⁻ + LaHCl2 → LaCl2⁻ + H, at 1.72 eV. It's the lowest in the other methods too."]}, "structures": [{"species": "LaHCl2", "spin": "singlet", "in_ωB97X-D3(BJ)": {"parts": [{"part": "La", "count": 1, "Hirshfeld_charge_e": 0.93}, {"part": "H", "count": 1, "distances_Å": {"La–H": 2.121}, "Hirshfeld_charge_e": -0.27}, {"part": "Cl", "count": 2, "distances_Å": {"La–Cl": 2.594}, "Hirshfeld_charge_e": -0.33}], "angles_degrees": {"Cl–La–Cl": [120], "Cl–La–H": [114]}, "zero_point_energy_eV": 0.167, "harmonic_wavenumbers_cm⁻¹": "60 150 319 331 426 1416", "atoms_Å": "La 0.000 0.000 0.000; H 1.313 -1.208 -1.147; Cl 0.585 2.526 -0.056; Cl -0.742 -1.094 2.232"}}, {"species": "LaHCl2⁺", "spin": "doublet", "⟨S²⟩_in_ωB97M-V": 0.75, "starts_relaxed": {"by the learned potential": 20, "by DFT": 9}, "in_ωB97X-D3(BJ)": {"parts": [{"part": "La", "count": 1, "Hirshfeld_charge_e": 1.25, "Hirshfeld_spin": 0.16}, {"part": "H", "count": 1, "distances_Å": {"La–H": 2.939}, "Hirshfeld_charge_e": 0.15, "Hirshfeld_spin": 0.84}, {"part": "Cl", "count": 2, "distances_Å": {"La–Cl": 2.488}, "Hirshfeld_charge_e": -0.2, "Hirshfeld_spin": 0.0}], "angles_degrees": {"Cl–La–Cl": [109], "Cl–La–H": [88, 94]}, "zero_point_energy_eV": 0.096, "harmonic_wavenumbers_cm⁻¹": "49i 76 105 397 398 581", "atoms_Å": "La 0.000 0.000 0.000; H 1.942 -1.723 -1.377; Cl 1.536 1.955 0.076; Cl 0.357 -1.390 2.032"}}, {"species": "LaHCl2⁻", "spin": "doublet", "⟨S²⟩_in_ωB97M-V": 0.75, "starts_relaxed": {"by the learned potential": 20, "by DFT": 8}, "in_ωB97X-D3(BJ)": {"parts": [{"part": "La", "count": 1, "Hirshfeld_charge_e": 0.16, "Hirshfeld_spin": 0.96}, {"part": "H", "count": 1, "distances_Å": {"La–H": 2.197}, "Hirshfeld_charge_e": -0.31, "Hirshfeld_spin": 0.01}, {"part": "Cl", "count": 2, "distances_Å": {"La–Cl": 2.676}, "Hirshfeld_charge_e": -0.42, "Hirshfeld_spin": 0.01}], "angles_degrees": {"Cl–La–Cl": [117], "Cl–La–H": [111, 112]}, "zero_point_energy_eV": 0.147, "harmonic_wavenumbers_cm⁻¹": "61 187 273 279 360 1217", "atoms_Å": "La 0.000 0.000 0.000; H 1.494 -1.211 -1.063; Cl 0.684 2.587 0.053; Cl -0.675 -1.116 2.336"}}], "notes_on_the_results": {"doubts": ["In the reference determinant of CCSD(T), LaHCl⁻ is a mixture of spins (⟨S²⟩ is 0.50, against 0.00 for a pure singlet), which makes CCSD(T) less sure."]}, "run_times": ["ωB97X-D3(BJ) relaxations of a neutral species, with its vibrations, and its single points in four functionals and with spin–orbit coupling, and its ions at that structure, its Hartree–Fock orbitals and its dipole in small fields, in PySCF, 5 runs (1 to 4 atoms): 6 to 379 s each on 4 vCPUs (AMD EPYC, Intel Xeon).", "CCSD(T) in a quadruple-zeta basis, in PySCF, 6 runs (3 to 4 atoms): 60 to 523 s each on 8 vCPUs (AMD EPYC, Intel Xeon).", "search over the ions' shapes, conformers and spins, with the learned potential OrbMol-v2, 3 runs (3 to 4 atoms): 16 to 26 s each on 4 vCPUs (AMD EPYC).", "ωB97X-D3(BJ) relaxations of a cation, with its vibrations, and its single points in four functionals and with spin–orbit coupling, in PySCF, 5 runs (1 to 4 atoms): 4 to 484 s each on 4 vCPUs (AMD EPYC, Intel Xeon).", "ωB97X-D3(BJ) relaxations of an anion, with its vibrations, and its single points in four functionals and with spin–orbit coupling, in PySCF, 5 runs (1 to 4 atoms): 4 to 654 s each on 4 vCPUs (AMD EPYC, Intel Xeon).", "CCSD(T) in a quadruple-zeta basis, in PySCF, 9 runs (1 to 3 atoms): 4 to 347 s each on 4 vCPUs (AMD EPYC).", "search over shapes, conformers and spins, with the learned potential OrbMol-v2 (3 atoms): 15 s on 4 vCPUs (AMD EPYC)."]}